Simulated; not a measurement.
{"step": "Ta(NH)F4* → Ta(HF)NF3*", "face": "ε-TaN(10-11)", "about": "Part of a network of reactions for the thermal atomic layer deposition of TaN on itself. The slab was cut from the crystal at rev-vdW-DF2's lattice (a = 5.210, c = 2.913 Å), and is 9.2 Å thick, with its lowest 58% of atoms held and N outermost. In rev-vdW-DF2 it had the lowest surface energy of 12 endings with the film's own formula, of 4 low-index faces that aren't polar, each in its smallest cell. In rev-vdW-DF2's tests of this slab with Cl, CO and an adatom, a finer k-mesh than the energies' moved an energy of adsorption by up to 0.02 eV (0.7%), a wider cell (where the site was the same) by 0.006 eV (0.3%), and more held layers by 0.03 eV (1.1%), where the percentages are of those energies' mean size. Vibrations are taken on a rigid slab, so by the reduced mass the stretch of a bond to one of its N, other than H's, can be a quarter or more too low. The film is taken to be this form of the crystal, though it may grow in another, or be amorphous.", "method": "Plane-wave PAW DFT in our DFT code. rev-vdW-DF2 made the structures and vibrations, from starts that learned potentials proposed, and r²SCAN+rVV10, optB88-vdW and RPBE are single points on those structures. optB88-vdW is close kin to rev-vdW-DF2, so their agreement shows little, and RPBE has no dispersion, so it binds large fragments too weakly. A star marks what is adsorbed. Each fragment is alone in its cell on a clean face, where a film that grows is crowded and rough. Energies are electronic, with no zero-point energy unless they say so. The slab is Ta48N48, with its lowest 56 atoms held, in a cell of 1.12 nm² by 25 Å, with a dipole correction. Its k-mesh is 2×2 shifted for structures and 3×3 shifted for energies, which are extrapolated from a Gaussian smearing of 0.2 eV. Each energy had a search for lower electronic states. rev-vdW-DF2's also tested for a magnet, and the other methods have spin only where it found one. Wavenumbers are with the slab held still, so by the reduced mass the stretch of a bond to one of its atoms is too low, by up to about half where that atom is much the lighter. Reactants and products are each at their lowest found, and apart, from runs that aren't among those timed here. Atoms count as bonded within 1.22 times the sum of their covalent radii plus 0.1 Å, and hollows of different stacking aren't told apart.", "search": "The learned potential PET-MAD began 18 scans and 40 guesses with the bonds half made, and refined the lowest, which it also tried at 24 other places. Another learned potential climbed from 32 copies of the lowest tops. DFT tried 2 of the lowest paths, and a lower one may exist. Moves between sites and conformers are taken to be faster than the step. One calculator jumped between all these structures, which is the likely cause of any warning on its trajectory's energy.", "known_errors": ["Against 15 barriers of small molecules on Ru, Rh, Ir and NiAl, derived from measurements (three are those of functionals that match molecular beams, one of them RPBE), the mean absolute error was 0.41 eV (46% of the mean size) in rev-vdW-DF2, 0.50 (55%) in r²SCAN+rVV10, 0.35 (39%) in optB88-vdW and 0.16 (18%) in RPBE. On average rev-vdW-DF2 put the 7 from the gas 0.56 eV (77%) too low, the 5 splittings on the surface 0.29 eV (31%) too low and the 3 recombinations 0.28 eV (22%) too high. In rev-vdW-DF2, 29 differences between them of over 0.2 eV (0.87 on average) were 58% off, and 86% had the right sign. So rev-vdW-DF2 missed our pass mark (0.2 eV and 25%, with differences under 50% off and 85% right in sign). RPBE met it. Trends between faces are barely tested. No measured case had a halogen, a precursor or a large ligand, or was on Mo or a silicide.", "In all 26 whole reactions that were checked against tabulated enthalpies (of metal halides, carbonyls and RuO₄), all four methods put the way from the gaseous precursor to the film too far uphill, by a mean 1.6 to 1.9 eV a molecule (47% to 57% of the mean size). Their spread doesn't show this error, and how it's shared among the steps is unknown.", "A random 162 steps were searched again on PET-MAD alone, about three times as hard and from another seed. In rev-vdW-DF2 its top was over 0.1 eV lower (about 14% of a typical barrier) in 24, and that much higher in 11. Only 10 of the lower ones were converged saddles that lead to the products, and those were at most 0.5 eV lower.", "As a test of the program alone, VASP made r²SCAN+rVV10 single points on the same structures for 1099 steps of smaller fragments without spin. Its barriers differed from our DFT code's by a mean 0.004 eV (0.6% of their mean size), and by at most 0.03."], "outcome": "The top is a saddle that was converged on DFT's forces, with a negative curvature along its mode. DFT relaxations from its two sides gave the structures before and after it. Those could stop at 0.05 eV/Å, so either may be a shelf and no true minimum.", "top_above_the_reactants_eV": {"r²SCAN+rVV10": 1.82, "optB88-vdW": 1.64, "RPBE": 1.46}, "reaction_energy_eV": {"rev-vdW-DF2": 1.16, "r²SCAN+rVV10": 1.35, "optB88-vdW": 1.17, "RPBE": 0.88, "range": "0.47 eV, 41% of their mean size (0.19 eV without RPBE)", "signs": "agree"}, "rates": {"about": "By transition-state theory, at kT/h over the highest in free energy of the top and the two sides, with no tunnelling, diffusion or count of equivalent paths. Where two fragments meet, a constant is per site, and is to be multiplied by both coverages. The adsorbate's atoms vibrate harmonically on a rigid slab, with imaginary modes and those under 50 cm⁻¹ raised to that, which understates the entropy of what is loosely bound.", "°C": [200, 300, 400], "forward": {"rev-vdW-DF2_zero_point_change_to_the_top_eV": -0.15, "rev-vdW-DF2_prefactor_over_the_top_at_300_°C_per_s": "3.3e+13", "log10_rate_constant_per_s": {"rev-vdW-DF2": [-2.1, 0.7, 2.7], "r²SCAN+rVV10": [-4.4, -1.2, 1.1], "optB88-vdW": [-2.4, 0.5, 2.5], "RPBE": [-0.5, 2.0, 3.8], "range": [3.9, 3.2, 2.7], "range_without_RPBE": [2.3, 1.9, 1.6]}}, "backward": {"rev-vdW-DF2_zero_point_change_to_the_top_eV": -0.09, "rev-vdW-DF2_prefactor_over_the_top_at_300_°C_per_s": "8.8e+11", "log10_rate_constant_per_s": {"rev-vdW-DF2": [8.2, 8.8, 9.3], "r²SCAN+rVV10": [7.9, 8.6, 9.1], "optB88-vdW": [7.9, 8.6, 9.1], "RPBE": [6.7, 7.6, 8.2], "range": [1.5, 1.2, 1.1], "range_without_RPBE": [0.3, 0.2, 0.2]}}}, "in_rev-vdW-DF2": {"apart": {"Ta(NH)F4*": "Ta to 1 N and 2 Ta; F to 1 Ta (×2); N to 2 Ta", "Ta(HF)NF3*": "Ta to 1 N and 2 Ta; F to 1 Ta; N to 2 Ta"}, "along_the_path": {"before": {"eV_against_the_top_on_the_structures_mesh": -0.95, "parting_N6–H7_Å": 1.05, "forming_F2–H7_Å": 2.42, "bonded": "Ta to 1 N and 2 Ta; F to 1 Ta; N to 2 Ta"}, "top": {"eV_against_the_top_on_the_structures_mesh": 0.0, "parting_N6–H7_Å": 1.4, "forming_F2–H7_Å": 1.11, "bonded": "Ta to 1 N and 2 Ta; F to 1 Ta; N to 2 Ta"}, "after": {"eV_against_the_top_on_the_structures_mesh": -0.05, "parting_N6–H7_Å": 1.84, "forming_F2–H7_Å": 0.97, "bonded": "Ta to 1 N and 2 Ta; F to 1 Ta; N to 2 Ta"}}, "at_the_top": {"bonds_to_the_slab_Å": {"Ta1–N(s)": [1.98], "Ta1–Ta(s)": [3.03, 3.25], "F5–Ta(s)": [2.06], "N6–Ta(s)": [2.09, 2.21]}, "own_bonds_Å": {"Ta1–F2": 2.22, "Ta1–F3": 1.9, "Ta1–F4": 1.88, "Ta1–F5": 2.18, "Ta1–N6": 2.0, "Ta1–H7": 2.18, "F2–H7": 1.11}, "bader_charge_e": -0.9, "bader_charges_e": {"Ta1": 2.78, "F2": -0.69, "F3": -0.64, "F4": -0.66, "F5": -0.73, "N6": -1.55, "H7": 0.6}, "work_function_eV": {"clean": 4.28, "with_it": 5.11}, "d_band_centre_of_the_bonded_atoms_when_clean_eV": 0.88, "largest_move_of_a_slab_atom_Å": 0.15, "wavenumbers_cm-1": "525i 36 78 100 107 129 149 188 208 225 254 316 350 432 457 603 630 672 764 904 1654", "structure_Å": "Ta1 0.00 0.00 1.73; F2 -1.80 0.95 2.62; F3 0.08 -0.79 3.45; F4 1.71 0.71 2.05; F5 -1.56 -1.50 1.48; N6 -0.67 1.54 0.64; H7 -1.60 1.48 1.68; Ta(s) 0.01 0.62 -1.24; Ta(s) -1.25 -2.00 -0.50; N(s) 0.54 -1.02 0.12; Ta(s) -1.23 3.21 -0.49"}}, "run_times": ["a search for a fragment's poses with the learned potential PET-MAD (103 atoms): 801 s on 16 vCPUs (Intel Xeon).", "a search for a step's saddles with the learned potential PET-MAD (103 atoms): 1,946 s on 16 vCPUs (AMD EPYC).", "rev-vdW-DF2 search for a saddle and its ends in our DFT code, with the learned potential PET-MAD choosing the steps, 2 runs (103 atoms): 2,201 to 3,961 s each on 16 vCPUs (Intel Xeon).", "rev-vdW-DF2 relaxation of a slab in our DFT code (96 atoms): 72 s on 16 vCPUs (AMD EPYC).", "rev-vdW-DF2 single point on a slab in our DFT code, with a search for lower electronic states, 3 runs (96 to 103 atoms): 51 to 1,028 s each on 16 vCPUs (AMD EPYC, Intel Xeon).", "r²SCAN+rVV10 single point on a slab in our DFT code, with a search for lower electronic states, 2 runs (96 to 103 atoms): 514 to 809 s each on 16 vCPUs (Intel Xeon).", "optB88-vdW single point on a slab in our DFT code, with a search for lower electronic states, 2 runs (96 to 103 atoms): 78 to 86 s each on 16 vCPUs (AMD EPYC).", "RPBE single point on a slab in our DFT code, with a search for lower electronic states, 2 runs (96 to 103 atoms): 153 to 155 s each on 16 vCPUs (Intel Xeon).", "searches for saddles and their ends with a learned potential, and not DFT (103 atoms): 37 s on one shared H100.", "rev-vdW-DF2 force constants of an adsorbate by finite differences in our DFT code, 2 runs (103 atoms): 991 to 1,794 s each on 16 vCPUs (Intel Xeon)."]}